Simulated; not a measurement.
{"formula": "MgSn2O3", "space_group": "Pnma", "property": "point defect", "of": {"defect": "interstitial O"}, "method": {"name": "HSE06 supercell at one k-point, with the atoms held where r²SCAN left them after a search in PBEsol, and corrected for its size", "program": "VASP 6.6.1, with our DFT code for the band gap and the permittivities, and pydefect 0.10.1 for the correction"}, "notes": ["Charges from 0 to −2 were calculated, in a supercell of 96 atoms whose images lie 9.6 Å apart. There, at one mean-value k-point, away from Γ, VASP relaxed nine defect structures with PBEsol, and then, with r²SCAN, the best at each charge that the defect held. A relaxation stops, often at its first step in the second functional, once it is predicted to gain under 4 meV more in the first or 8 meV in the second, and that gain is counted. One that runs out of steps may have up to 50 meV left. The size correction (after Kumagai and Oba) uses a static permittivity of 12 to 20 by axis.", "VASP then ran HSE06 on four of the defect's structures and on the perfect cell, with the atoms held. Those are the states that were stable in r²SCAN or might become so, and the hybrid hasn't tested any other charge. The valence-band top is the perfect cell's highest level, moved by r²SCAN's step from its k-point to the true top, and the gap of 1.6 eV is HSE06's by our DFT code. These values leave out spin–orbit coupling, which hardly changes the ground state's gap.", "Only its likeliest places were calculated, so a lower one may have been missed. Only the nearest neighbours are listed, so longer bonds may be left out.", "The remaining notes are on the crystal's structure and ground state.", "The gap in r²SCAN is typically 20 to 30% too narrow, by our tests."], "values": {"host_band_gap_eV": 1.62, "stable_charges": [0, -2], "further_charges_may_be_stable": true, "transition_levels": [{"charges": "0/-2", "above_valence_band_eV": 1.28, "below_conduction_band_eV": 0.34}]}, "structure": {"cell": {"a": 6.298, "b": 3.62, "c": 16.485}, "sites": [["Mg", "4c", 0.2205, 0.25, 0.1681], ["Sn", "4c", 0.2677, 0.25, 0.5037], ["Sn", "4c", 0.3571, 0.25, 0.8326], ["O", "4c", 0.0409, 0.25, 0.2675], ["O", "4c", 0.088, 0.25, 0.0513], ["O", "4c", 0.1771, 0.25, 0.6346]], "relaxed_in": "r²SCAN", "starting_structure": "a calculated one from the Open Quantum Materials Database"}, "ground_state": {"method": "r²SCAN", "program": "our DFT code", "energy_above_hull_meV_per_atom": 101, "magnetic_order": "none"}, "notes_on_the_results": {"notes": ["As the Fermi level rises through the gap, the defect's charge goes from 0 to −2. (0/−2) lies 1.28 eV above the valence-band top and 0.34 eV below the conduction-band bottom. It takes more than one electron at once (negative U), and there the charge −1 lies 0.52 eV higher. No positive state was found to be stable in the gap.", "Counting from the valence-band top, the study from r²SCAN's energies, in the same gap, has (0/−2) at 1.21 eV.", "At a charge of −2, it has 3 Sn at 2.06 to 2.39 Å and 1 Mg at 2.49 Å, and one O atom has moved 1.1 Å away from it. At a charge of 0, it has 1 Sn at 1.93 Å.", "No run was made at a positive charge, since the search stops where PBEsol shows no level of the defect's own for more holes, so such a state isn't ruled out."], "on_the_method": {"known_error": "This sort of defect wasn't checked systematically, but donors' levels deeper than 0.1 eV were 0.3 eV from measured ones on average, and anion vacancies' 0.5 eV."}}, "run_times": {"this_property": ["Our DFT code, r²SCAN single point (24 atoms, 30 k-points): 14 s on 4 vCPUs (AMD EPYC).", "Our DFT code, HSE06 single point with band energies (24 atoms, 64 k-points, bands at 1 k-point): 2.7 min on 32 vCPUs (AMD EPYC).", "Our DFT code, r²SCAN single point with band energies (24 atoms, 64 k-points, bands at 4 k-points): 30 s on 4 vCPUs (AMD EPYC).", "Our DFT code, r²SCAN DFPT Γ-point phonons, permittivity and Born charges with their ground state (24 atoms, 48 k-points, 231-point k-mesh for the density and further k-points of its own for the field's response): 4.8 min on 16 vCPUs (AMD EPYC).", "pydefect, finite-size charge corrections, 15 runs: 2 to 6 s each on 4 vCPUs, summing to 46 s.", "Its runs, timed or not, include those on the perfect crystal, and the semilocal search for the defect's structures."]}}